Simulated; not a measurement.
{"formula": "BeAs2", "space_group": "C2/c", "property": "point defect", "of": {"defect": "O on As's site", "site": ["As", "8f", 0.1691, 0.0627, 0.9273]}, "method": {"name": "DD-RSH-CAM supercell at one k-point, with the atoms held where r²SCAN left them after a search in PBEsol, and corrected for its size", "program": "VASP 6.6.1, with our DFT code for the band gap and the permittivities, and pydefect 0.10.1 for the correction", "known_error": "Seventeen donors' levels were 0.19 eV from measured ones on average, but the six deeper than 0.1 eV were 0.4 off and the worst 1.7."}, "notes": ["VASP then ran DD-RSH-CAM on four of the defect's structures and on the perfect cell, with the atoms held. Those are the states that were stable in r²SCAN or might become so, and the hybrid hasn't tested any other charge. The valence-band top is the perfect cell's highest level, moved by r²SCAN's step from its k-point to the true top, and the gap of 1.0 eV is DD-RSH-CAM's by our DFT code. DD-RSH-CAM's share of exact exchange falls from 100% at short range to 9% at long range, which is the inverse of the crystal's electronic permittivity, and is half way between at 0.4 Å.", "Only the nearest neighbours are listed, so longer bonds may be left out."], "caution": "Some of these results are doubtful; see the notes after them.", "structure": {"cell": {"a": 10.694, "b": 10.692, "c": 8.369, "beta": 108.61}, "sites": [["Be", "8f", 0.0826, 0.1862, 0.0755], ["Be", "8f", 0.17, 0.4389, 0.4242], ["As", "4e", 0, 0.0746, 0.25], ["As", "4e", 0, 0.5503, 0.25], ["As", "8f", 0.0798, 0.3125, 0.5705], ["As", "8f", 0.1691, 0.0627, 0.9273], ["As", "8f", 0.2381, 0.3122, 0.2504]], "relaxed_in": "r²SCAN", "starting_structure": "a guess, made by putting other elements into another crystal's structure, and relaxing or resizing it with learned potentials"}, "values": {"host_band_gap_eV": 1.0, "stable_charges": [0, -1, -2], "transition_levels": [{"charges": "0/-1", "above_valence_band_eV": 0.35, "below_conduction_band_eV": 0.65}, {"charges": "-1/-2", "above_valence_band_eV": 0.87, "below_conduction_band_eV": 0.13}]}, "ground_state": {"method": "r²SCAN", "program": "our DFT code", "energy_above_hull_meV_per_atom": 0, "magnetic_order": "none"}, "notes_on_the_results": {"notes": ["Charges from +1 to −3 were calculated, in a supercell of 48 atoms whose images lie 9.9 Å apart. There, at one mean-value k-point, away from Γ, VASP relaxed 22 defect structures with PBEsol, and then, with r²SCAN, the best at each charge that the defect held. A relaxation stops, often at its first step in the second functional, once it is predicted to gain under 4 meV more in the first or 8 meV in the second, and that gain is counted. One that runs out of steps may have up to 50 meV left. The size correction (after Kumagai and Oba) uses a static permittivity of 11.5 to 12.0 by axis. Of three sites it is on the one that is lowest at a charge of +1, by 0.46 and 0.59 eV in PBEsol. Its other charges were started only there, and on another site its levels may differ. Of the five sites that As has, only three were calculated.", "As the Fermi level rises through the gap, the defect's charge goes from 0 to −1, then −2. (0/−1) lies 0.35 eV above the valence-band top and 0.65 eV below the conduction-band bottom. (−1/−2) lies 0.87 eV above the valence-band top and 0.13 eV below the conduction-band bottom. No positive state was found to be stable in the gap (though the crossing (+1/0) lies only 0.22 eV inside the valence band).", "Counting from the valence-band top, the study from r²SCAN's energies, in HSE06's gap of 1.0 eV, has (0/−1) shallow, about 0.029 eV from the valence-band top by a hydrogen-like model. Not all of that study's levels are settled.", "At a charge of 0, with one unpaired electron and 62% of the atoms' spin on two As, it has 2 Be at 1.51 Å, where As had 2 Be at 2.21 Å and 2 As at 2.43 Å (of which 2 As are now 2.72 to 2.95 Å away), and lies 0.4 Å off the site. At a charge of −1, it has 2 Be at 1.51 Å, where As had 2 Be at 2.21 Å and 2 As at 2.43 Å (of which 2 As are now 2.77 to 2.97 Å away), and lies 0.5 Å off the site. At a charge of −2, with one unpaired electron and 61% of the atoms' spin on two As, it has 2 Be at 1.48 Å, where As had 2 Be at 2.21 Å and 2 As at 2.43 Å (of which 2 As are now 2.91 to 2.97 Å away), and lies 0.7 Å off the site.", "At a charge of −2, DD-RSH-CAM leaves a force of 0.9 eV/Å, net of any in the perfect cell, on an atom, so that state might gain up to some tenths of an eV by relaxing.", "That near the conduction-band bottom, and at so high a charge, (−1/−2) may not lie in the gap at all, given the error of the correction for the cell's size.", "The remaining notes are on the crystal's structure and ground state.", "At its size, the gap in r²SCAN is typically 20 to 40% too narrow, by our tests, and can be under half the real one."]}, "run_times": {"this_property": ["Our DFT code, r²SCAN DFPT permittivity and Born charges with their ground state (24 atoms, 100 k-points, further k-points of its own for the field's response): 4.5 min on 16 vCPUs (AMD EPYC).", "Our DFT code, RPA@r²SCAN dielectric matrix at one q-point with its ground state (24 atoms, 1 k-point, 1,892 empty bands, 150 eV screening cutoff): 43 s on 16 vCPUs (AMD EPYC).", "Our DFT code, DD-RSH-CAM single point (24 atoms, 45 k-points): 3.5 min on 32 vCPUs (AMD EPYC).", "Our DFT code, DD-RSH-CAM's screened stand-in single point with band energies, 2 runs (24 atoms, 45 k-points): 3.8 min (bands at 1 k-point) and 4.5 min (bands at 2 k-points) on 32 vCPUs (AMD EPYC).", "Our DFT code, r²SCAN single point (24 atoms, 18 k-points): 17 s on 4 vCPUs (AMD EPYC).", "Our DFT code, HSE06 single point with band energies, 2 runs (24 atoms, 45 k-points): 4.1 min (bands at 2 k-points) and 4.5 min (bands at 1 k-point) on 32 vCPUs (AMD EPYC).", "Our DFT code, r²SCAN single point with band energies (24 atoms, 45 k-points, bands at 4 k-points): 12 s on 16 vCPUs (AMD EPYC).", "Our DFT code, r²SCAN DFPT Γ-point phonons, permittivity and Born charges with their ground state (24 atoms, 100 k-points, further k-points of its own for the field's response): 5.8 min on 16 vCPUs (AMD EPYC).", "pydefect, finite-size charge corrections, 26 runs: 2 to 3 s each on 4 vCPUs, summing to 56 s.", "Its runs, timed or not, include those on the perfect crystal, and the semilocal search for the defect's structures."]}}